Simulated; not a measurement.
{"step": "BHI2* → BI2* + H*", "face": "Mo(111)", "about": "Part of a network of reactions for the thermal atomic layer deposition of Mo on itself. The slab was cut from the crystal at rev-vdW-DF2's lattice (a = 3.149 Å), and is 9.7 Å thick, with its lowest 50% of atoms held. In rev-vdW-DF2 its surface energy is 8% above that of the lowest face that was tried, (110). In rev-vdW-DF2's tests of this slab with Cl, CO and an adatom, a finer k-mesh than the energies' moved an energy of adsorption by up to 0.03 eV (1.5%), a wider cell (where the site was the same) by 0.010 eV (0.6%), and more held layers by 0.06 eV (3.7%), where the percentages are of those energies' mean size.", "method": "Plane-wave PAW DFT in our DFT code. rev-vdW-DF2 made the structures and vibrations, from starts that learned potentials proposed, and r²SCAN+rVV10, optB88-vdW and RPBE are single points on those structures. optB88-vdW is close kin to rev-vdW-DF2, so their agreement shows little, and RPBE has no dispersion, so it binds large fragments too weakly. A star marks what is adsorbed. Each fragment is alone in its cell on a clean face, where a film that grows is crowded and rough. Energies are electronic, with no zero-point energy unless they say so. The slab is Mo84, with its lowest 42 atoms held, in a cell of 1.20 nm² by 27.5 Å, with a dipole correction. Its k-mesh is 2×2 shifted for structures and 3×3 shifted for energies, which are extrapolated from a Gaussian smearing of 0.2 eV. Each energy had a search for lower electronic states. rev-vdW-DF2's also tested for a magnet, and the other methods have spin only where it found one. Reactants and products are each at their lowest found, and apart, from runs that aren't among those timed here.", "search": "The learned potential PET-MAD began 36 scans and 80 guesses with the bonds half made, and refined the lowest. Another learned potential climbed from 32 copies of the lowest tops.", "known_errors": ["Against 9 binding energies of H, O and small molecules on Ru, Rh and Ir, derived from measurements, the mean absolute error was 0.33 eV (29% of the mean size) in rev-vdW-DF2, 0.49 (43%) in r²SCAN+rVV10, 0.33 (29%) in optB88-vdW and 0.29 (25%) in RPBE. In rev-vdW-DF2, all of them were too strong. RPBE's error is mostly that of NH₃ and two alkanes, which it binds too weakly or not at all. In rev-vdW-DF2, 7 differences between them of over 0.2 eV (0.61 on average) were 25% off, and 100% had the right sign. So rev-vdW-DF2 missed our pass mark (0.2 eV and 25%, with differences under 50% off and 85% right in sign). Trends between faces are barely tested. No measured case had a halogen, a precursor or a large ligand, or was on Mo or a compound.", "A random 162 steps were searched again on PET-MAD alone, about three times as hard and from another seed. In rev-vdW-DF2 its top was over 0.1 eV lower (about 14% of a typical barrier) in 24, and that much higher in 11. Only 10 of the lower ones were converged saddles that lead to the products, and those were at most 0.5 eV lower.", "As a test of the program alone, VASP made r²SCAN+rVV10 single points on the same structures for 1099 steps of smaller fragments without spin. Its barriers differed from our DFT code's by a mean 0.004 eV (0.6% of their mean size), and by at most 0.03."], "outcome": "Its barrier is unknown, which doesn't show that the step is slow. DFT converged no saddle on the lowest proposed path, and gave no sound estimate of its top.", "notes": ["BI2* has no energy, as it relaxed to B* + 2 I*."], "run_times": ["a search for a fragment's poses with the learned potential PET-MAD (88 atoms): 837 s on 16 vCPUs (AMD EPYC).", "a search for a step's saddles with the learned potential PET-MAD (88 atoms): 2,699 s on 16 vCPUs (AMD EPYC).", "rev-vdW-DF2 search for a saddle and its ends in our DFT code, with the learned potential PET-MAD choosing the steps (88 atoms): 3,899 s on 16 vCPUs (AMD EPYC).", "rev-vdW-DF2 relaxation of a slab in our DFT code (84 atoms): 71 s on 16 vCPUs (Intel Xeon).", "rev-vdW-DF2 single point on a slab in our DFT code, with a search for lower electronic states, 2 runs (84 atoms): 73 to 595 s each on 16 vCPUs (AMD EPYC, Intel Xeon).", "r²SCAN+rVV10 single point on a slab in our DFT code, with a search for lower electronic states (84 atoms): 220 s on 16 vCPUs (AMD EPYC).", "optB88-vdW single point on a slab in our DFT code, with a search for lower electronic states (84 atoms): 70 s on 16 vCPUs (AMD EPYC).", "RPBE single point on a slab in our DFT code, with a search for lower electronic states (84 atoms): 80 s on 16 vCPUs (AMD EPYC).", "searches for saddles and their ends with a learned potential, and not DFT (88 atoms): 64 s on one shared H100.", "rev-vdW-DF2 relaxation of a held top in our DFT code, with the learned potential PET-MAD choosing the steps (88 atoms): 454 s on 16 vCPUs (AMD EPYC)."]}